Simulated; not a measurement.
{"formula": "ScPdSn2", "space_group": "P4/mmm", "property": "electric field gradients and quadrupole couplings", "method": {"name": "r²SCAN", "program": "our DFT code", "known_error": "In our tests on 74 crystals, 83 quadrupole couplings of various elements lay typically 10% from the measured ones, and within 25% four times in five, though small ones can be far off."}, "notes": ["The gradients are for atoms at rest. Vzz is the tensor's principal value of largest size. A coupling is the size of eQVzz/h, for the isotope's tabulated quadrupole moment Q (Stone, IAEA, INDC(NDS)-0833, 2021).", "Spin–orbit coupling is left out, which can move the gradients at and beside Sn. In our tests it moved some heavy elements' by next to nothing, and Bi's in Bi₂Se₃ by over half.", "The gradient at Pd is what is left of large parts that cancel. In our repeats of gradients over 0.3 × 10²¹ V/m² that passed our other checks, our DFT code's and VASP's sizes differed by over a quarter at 3 of 36 sites of Pd and 12 of 55 of Pt.", "The remaining notes are on the crystal's structure and ground state.", "r²SCAN puts grey tin, the reference for Sn, about 0.1 eV per atom too far below white tin, the metal (against the real difference in Mehl et al., arXiv:2010.07168). So a metal's formation energy can be about 0.1 eV too high for each Sn atom, as our fit to measured intermetallics also finds, with a wide scatter. That changes its energy above the hull only where elemental Sn is a competing phase."], "caution": "Some of these results are doubtful; see the notes after them.", "structure": {"cell": {"a": 4.427, "c": 4.118}, "sites": [["Sc", "1a", 0, 0, 0], ["Pd", "1c", 0.5, 0.5, 0], ["Sn", "2e", 0, 0.5, 0.5]], "relaxed_in": "r²SCAN", "starting_structure": "a calculated one from the Alexandria database"}, "values": {"sites": {"Sc": {"Vzz_1e21_V_per_m2": 0.25, "asymmetry": 0.0, "Vzz_axis": "along c", "isotope": "45Sc", "quadrupole_coupling_size_MHz": 1.32, "highest_NQR_line_MHz": 0.283}, "Pd": {"Vzz_1e21_V_per_m2": 0.61, "asymmetry": 0.0, "isotope": "105Pd", "quadrupole_coupling_size_MHz": 9.75, "highest_NQR_line_MHz": 2.93}, "Sn": {"Vzz_1e21_V_per_m2": 16.3, "asymmetry": 0.58}}}, "ground_state": {"method": "r²SCAN", "program": "our DFT code", "energy_above_hull_meV_per_atom": 121, "magnetic_order": "none"}, "notes_on_the_results": {"notes": ["At Pd and Sn, a coarser mesh of k-points may change the gradient by up to a quarter, or by 0.04 × 10²¹ V/m² where it is small."]}, "run_times": {"this_property": ["Our DFT code, r²SCAN single point with electric field gradients (4 atoms, 12,312 k-points): 24 s on 16 vCPUs (Intel Xeon).", "Our DFT code, r²SCAN single point with electric field gradients (4 atoms, 4,732 k-points): 38 s on 4 vCPUs (Intel Xeon).", "Together these used 8.9 vCPU-minutes."]}}